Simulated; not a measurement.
{"material": "amorphous SiO₂/largely crystalline HfO₂ with an oxide layer of 75% Ti and 25% Ta", "family": "dipole layers between amorphous silica and largely crystalline hafnia", "design": {"dopant": "Ti", "codopant": "Ta", "share": 25}, "added_cations_1e14_per_cm2": {"Ta": 1.81, "Ti": 5.44}, "method": "Learned potentials made this structure. NEP89 quenched the two films, and PET-MAD relaxed them, and then, with every mass set to 25 u, melted the middle of the stack at 5000 K, held it at 3200 K for 4.5 ps, cooled it to 1400 K in 9 ps and then to 100 K, and relaxed it. r²SCAN at 500 eV (PAW, Γ point, dipole correction) then relaxed it for up to 12 steps, towards 0.12 eV/Å. Atoms tagged 0 stayed where the potentials put them, and those tagged 2 moved as one body. The undoped stacks' and crystalline oxides' values were calculated beforehand in the DFT code, with the same PAW files. A threshold shift is the vacuum step of a blank, which is the same stack with a layer of HfO₂, less this stack's.", "check_against_measurements": "This method missed its check: for six elements, differences between mean shifts were 0.32 V off, where 0.25 was allowed and predicting no change gives 0.44. That supports a large change's direction, and not its size. The other quantities are unchecked. Measured with Ti alone, in other stacks: about +0.25 V for 1 nm of its oxide (Maeng et al., Applied Physics Letters 96, 082905, 2010).", "limits": "There is no silicon channel, gate metal or fixed charge, and the layer was put at the interface by hand. The potentials have no explicit long-range electrostatics. PET-MAD's energies favour large dipoles more than r²SCAN's do, so it probably exaggerates differences between layers. The slab's free faces can set its gap. The melt's height is fixed by an assumed volume for each oxide, which the added thickness mostly repeats.", "note": "This is one small glass. Its step scatters from glass to glass by 0.6 to 1.2 V, depending on the layer, so only the mean of many is a prediction. A state's shares are as the DFT code divides it among the atoms, and another division would give other shares.", "zero_of_the_shifts": "The blank only adds HfO₂ to HfO₂, which should shift nothing, yet its vacuum step lies 0.26 ± 0.05 V from that of the stack with no layer, for an unknown cause. So the zero of these shifts is unsure by about that much, and those from the blank were mostly more negative than the measured ones.", "threshold_shift_of_all_cells_V": {"mean": -0.002, "standard_error": 0.066, "cells": 128, "mean_from_the_stack_with_no_layer": 0.263}, "r2SCAN": {"vacuum_step_hafnia_less_silica_eV": -1.48, "slab_gap_eV": 2.672, "highest_filled_state_shares": {"O": 0.95, "Si": 0.0, "Hf": 0.04, "Ti": 0.01, "Ta": 0.0}, "lowest_empty_state_shares": {"O": 0.17, "Si": 0.0, "Hf": 0.02, "Ti": 0.8, "Ta": 0.01}, "threshold_shift_V": 0.746, "largest_force_left_eV_per_angstrom": 0.074, "dopants": {"Ta": {"effective_coordination_number": 5.26, "oxygen_bond_angstrom": 1.958, "share_of_its_oxygens_on_Si": 0.27, "share_of_its_oxygens_on_Hf": 0.27}, "Ti": {"effective_coordination_number": 4.41, "oxygen_bond_angstrom": 1.879, "share_of_its_oxygens_on_Si": 0.22, "share_of_its_oxygens_on_Hf": 0.57}}, "Si_O_Si_bridges": 43, "oxygens_on_one_Si": 10, "O_O_bonds": 0}, "structure_from_the_learned_potentials": {"cell_angstrom": [10.5, 10.5, 29.0], "elements": "O O Si O O O O O O O Si O O O Si Si O O Si Si O O Si Si O O Si O Si Si O Si Si Si Si Si O Si Si O Si O Si O O O O O Si O O O O O O Si O O O O O O O Si O O Si O O O O O O Hf Hf Hf O O O Hf O O O O O Hf O O O Hf Hf Hf O O O Hf O O O O O Hf O O O O O O O Hf O O O O Hf O Hf O O Hf Hf O O O Hf O O O O O Hf O Hf Hf Hf Hf O Hf O O O Hf O Hf O Ti O O Ta O O Ta O Ti O Ti O O Ti O O Ti O Ti O O O O O", "tags": "1010001011010010111101101000001110001111111110101111000010000010000101112211222121112211111212222121121221212212111112122111222222211112111222211111111111111111111111111", "positions_angstrom": [[8.684, 9.086, 9.933], [10.096, 2.97, 6.038], [10.368, 1.624, 12.223], [10.276, 7.886, 8.161], [8.275, 9.634, 7.517], [0.673, 5.413, 7.279], [8.135, 3.898, 10.359], [6.567, 9.819, 5.372], [1.074, 6.289, 9.717], [1.885, 3.476, 13.76], [7.968, 6.648, 6.386], [5.683, 5.701, 12.976], [10.433, 0.871, 7.582], [6.603, 4.826, 8.378], [6.366, 6.916, 12.133], [10.237, 1.318, 6.027], [4.784, 3.28, 13.391], [9.921, 4.706, 13.575], [9.513, 10.472, 10.176], [2.138, 5.582, 10.703], [8.426, 7.992, 5.531], [3.552, 2.145, 11.169], [5.947, 4.121, 12.679], [3.906, 7.888, 7.936], [3.383, 6.589, 10.925], [9.047, 0.356, 5.403], [1.273, 0.52, 8.413], [5.052, 3.951, 6.557], [8.095, 9.594, 5.904], [8.754, 8.41, 8.469], [5.785, 4.016, 11.034], [3.894, 8.12, 10.965], [3.15, 2.69, 9.713], [2.573, 0.771, 5.873], [4.541, 2.48, 7.008], [5.128, 10.182, 6.038], [2.94, 9.151, 11.795], [8.88, 3.544, 14.024], [7.421, 8.324, 14.64], [7.382, 7.579, 13.196], [6.837, 4.792, 10.031], [5.323, 8.082, 11.717], [1.043, 4.851, 13.613], [2.674, 4.237, 9.958], [1.476, 5.439, 12.166], [2.347, 10.496, 7.309], [7.422, 3.734, 13.309], [4.578, 6.407, 7.788], [9.241, 2.881, 9.811], [10.349, 2.742, 11.017], [6.991, 6.277, 10.742], [8.793, 1.324, 9.562], [7.896, 7.128, 7.956], [5.435, 1.147, 6.72], [3.135, 2.264, 6.212], [9.962, 4.317, 7.0], [6.298, 3.558, 16.049], [4.354, 2.448, 8.614], [2.32, 7.533, 7.698], [6.473, 6.124, 6.029], [8.878, 5.3, 6.276], [1.109, 0.936, 5.192], [4.055, 8.564, 9.409], [0.96, 6.769, 8.173], [9.624, 3.639, 8.446], [4.681, 8.892, 6.923], [5.628, 5.337, 7.18], [1.902, 1.848, 9.094], [3.78, 10.468, 5.114], [8.506, 9.493, 14.462], [4.253, 0.389, 16.548], [0.559, 10.201, 9.63], [5.747, 5.6, 21.876], [7.002, 2.098, 23.457], [7.915, 3.47, 17.391], [5.967, 2.014, 19.8], [8.47, 5.602, 22.062], [5.748, 2.098, 21.875], [5.71, 0.349, 23.832], [3.173, 7.284, 18.783], [5.708, 7.354, 23.832], [9.965, 6.118, 17.789], [3.534, 0.919, 13.835], [7.076, 7.199, 19.504], [0.455, 3.85, 23.824], [9.586, 7.35, 22.35], [2.594, 7.759, 16.847], [9.741, 7.294, 20.276], [4.863, 6.739, 15.886], [3.232, 0.317, 18.468], [8.588, 0.217, 18.363], [7.004, 9.096, 23.457], [7.192, 0.371, 19.935], [3.222, 2.101, 22.072], [5.751, 9.095, 21.874], [9.585, 3.85, 22.349], [0.456, 0.349, 23.824], [1.307, 2.956, 17.574], [8.472, 9.099, 22.063], [4.593, 3.827, 20.244], [2.434, 1.793, 19.54], [4.334, 7.353, 22.362], [7.203, 9.236, 17.98], [8.152, 7.348, 23.88], [2.897, 3.85, 23.884], [4.502, 5.512, 18.328], [5.709, 3.852, 23.832], [9.401, 2.197, 18.218], [8.15, 3.85, 23.876], [1.747, 9.099, 23.457], [9.755, 3.932, 20.217], [0.455, 7.35, 23.824], [2.404, 9.212, 19.284], [9.59, 0.277, 11.751], [6.009, 5.441, 19.746], [1.685, 7.138, 20.083], [0.456, 2.338, 19.672], [0.498, 5.594, 21.868], [5.967, 9.002, 15.057], [1.748, 5.598, 23.456], [7.004, 5.6, 23.457], [4.647, 7.347, 20.23], [4.64, 0.219, 20.08], [7.076, 3.685, 19.462], [9.585, 0.351, 22.351], [3.22, 9.102, 22.071], [2.896, 0.351, 23.886], [3.221, 5.602, 22.07], [0.495, 2.098, 21.869], [8.151, 0.349, 23.879], [4.336, 0.351, 22.363], [10.028, 0.366, 20.095], [8.309, 7.399, 17.81], [0.482, 8.917, 19.83], [5.997, 9.044, 19.642], [4.337, 3.852, 22.36], [0.062, 8.077, 16.022], [2.985, 3.72, 18.571], [3.208, 8.942, 14.618], [0.497, 9.095, 21.869], [8.468, 2.099, 22.063], [1.749, 2.1, 23.456], [2.894, 7.35, 23.885], [0.396, 5.606, 19.67], [1.254, 0.368, 17.796], [5.097, 2.121, 16.581], [1.093, 0.527, 15.131], [9.632, 8.941, 18.345], [2.222, 10.029, 13.328], [1.41, 1.168, 12.476], [4.602, 8.799, 18.034], [4.384, 8.634, 15.997], [1.716, 4.074, 20.044], [1.066, 6.632, 16.497], [1.357, 5.765, 14.952], [5.295, 5.138, 16.602], [6.983, 5.407, 17.627], [6.839, 1.708, 17.626], [0.516, 1.459, 16.616], [9.447, 0.388, 16.46], [8.907, 3.475, 15.656], [3.196, 2.415, 12.951], [0.612, 9.133, 13.54], [10.186, 9.608, 15.112], [3.967, 3.717, 16.535], [1.948, 5.642, 18.049], [4.51, 2.178, 18.325], [7.801, 7.373, 15.898], [9.564, 2.147, 13.518]]}, "structure_after_r2SCAN": {"cell_angstrom": [10.5, 10.5, 29.0], "elements": "O O Si O O O O O O O Si O O O Si Si O O Si Si O O Si Si O O Si O Si Si O Si Si Si Si Si O Si Si O Si O Si O O O O O Si O O O O O O Si O O O O O O O Si O O Si O O O O O O Hf Hf Hf O O O Hf O O O O O Hf O O O Hf Hf Hf O O O Hf O O O O O Hf O O O O O O O Hf O O O O Hf O Hf O O Hf Hf O O O Hf O O O O O Hf O Hf Hf Hf Hf O Hf O O O Hf O Hf O Ti O O Ta O O Ta O Ti O Ti O O Ti O O Ti O Ti O O O O O", "tags": "1010001011010010111101101000001110001111111110101111000010000010000101112211222121112211111212222121121221212212111112122111222222211112111222211111111111111111111111111", "positions_angstrom": [[8.672, 9.062, 9.936], [10.096, 2.97, 6.038], [10.41, 1.554, 12.183], [10.276, 7.886, 8.161], [8.275, 9.634, 7.517], [0.673, 5.413, 7.279], [8.141, 3.832, 10.355], [6.567, 9.819, 5.372], [1.092, 6.272, 9.703], [1.834, 3.327, 13.582], [7.968, 6.648, 6.386], [5.646, 5.593, 12.888], [10.433, 0.871, 7.582], [6.603, 4.826, 8.378], [6.371, 6.793, 12.06], [10.237, 1.318, 6.027], [4.789, 3.183, 13.352], [9.907, 4.612, 13.47], [9.518, 10.435, 10.162], [2.17, 5.561, 10.663], [8.426, 7.992, 5.531], [3.574, 2.055, 11.126], [5.942, 4.015, 12.614], [3.906, 7.888, 7.936], [3.428, 6.549, 10.873], [9.047, 0.356, 5.403], [1.273, 0.52, 8.413], [5.052, 3.951, 6.557], [8.095, 9.594, 5.904], [8.754, 8.41, 8.469], [5.782, 3.906, 10.974], [3.952, 8.073, 10.932], [3.153, 2.659, 9.701], [2.573, 0.771, 5.873], [4.541, 2.48, 7.008], [5.128, 10.182, 6.038], [2.995, 9.109, 11.728], [8.881, 3.448, 13.946], [7.437, 8.026, 14.544], [7.473, 7.331, 13.087], [6.841, 4.704, 10.0], [5.37, 8.011, 11.701], [1.03, 4.719, 13.48], [2.7, 4.204, 9.954], [1.49, 5.422, 12.111], [2.347, 10.496, 7.309], [7.421, 3.637, 13.241], [4.578, 6.407, 7.788], [9.261, 2.841, 9.796], [10.377, 2.694, 10.998], [6.979, 6.19, 10.671], [8.808, 1.289, 9.547], [7.896, 7.128, 7.956], [5.435, 1.147, 6.72], [3.135, 2.264, 6.212], [9.962, 4.317, 7.0], [6.271, 3.165, 15.916], [4.354, 2.448, 8.614], [2.32, 7.533, 7.698], [6.473, 6.124, 6.029], [8.878, 5.3, 6.276], [1.109, 0.936, 5.192], [4.11, 8.557, 9.395], [0.96, 6.769, 8.173], [9.624, 3.639, 8.446], [4.681, 8.892, 6.923], [5.628, 5.337, 7.18], [1.886, 1.854, 9.084], [3.78, 10.468, 5.114], [8.467, 9.242, 14.365], [4.238, -0.029, 16.392], [0.564, 10.175, 9.614], [5.69, 5.201, 21.676], [6.944, 1.699, 23.257], [7.866, 3.101, 17.255], [5.917, 1.605, 19.601], [8.413, 5.203, 21.862], [5.69, 1.7, 21.675], [5.652, -0.05, 23.632], [3.136, 6.916, 18.618], [5.651, 6.956, 23.632], [9.981, 5.815, 17.595], [3.552, 0.795, 13.804], [7.019, 6.82, 19.358], [0.398, 3.452, 23.624], [9.529, 6.951, 22.15], [2.559, 7.47, 16.702], [9.678, 6.906, 20.06], [4.827, 6.394, 15.757], [3.183, -0.067, 18.291], [8.549, -0.162, 18.169], [6.947, 8.698, 23.257], [7.149, -0.02, 19.758], [3.165, 1.702, 21.872], [5.693, 8.696, 21.674], [9.527, 3.451, 22.149], [0.398, -0.049, 23.624], [1.26, 2.606, 17.399], [8.414, 8.7, 21.864], [4.535, 3.439, 20.042], [2.405, 1.427, 19.348], [4.277, 6.954, 22.162], [7.171, 8.84, 17.814], [8.094, 6.949, 23.68], [2.839, 3.451, 23.684], [4.476, 5.136, 18.14], [5.651, 3.454, 23.632], [9.365, 1.824, 18.04], [8.092, 3.451, 23.676], [1.69, 8.7, 23.257], [9.708, 3.563, 20.003], [0.397, 6.951, 23.624], [2.357, 8.846, 19.132], [9.588, 0.23, 11.735], [5.962, 5.058, 19.562], [1.638, 6.768, 19.905], [0.423, 1.957, 19.488], [0.441, 5.195, 21.668], [5.958, 8.648, 14.931], [1.691, 5.199, 23.256], [6.946, 5.201, 23.257], [4.594, 6.944, 20.052], [4.592, -0.153, 19.899], [7.011, 3.292, 19.284], [9.528, -0.048, 22.151], [3.162, 8.704, 21.871], [2.838, -0.048, 23.686], [3.163, 5.203, 21.87], [0.437, 1.699, 21.67], [8.094, -0.05, 23.679], [4.279, -0.048, 22.163], [9.978, -0.024, 19.904], [8.272, 7.02, 17.681], [0.433, 8.534, 19.634], [5.962, 8.658, 19.47], [4.279, 3.454, 22.16], [0.056, 7.796, 15.786], [2.956, 3.353, 18.394], [3.194, 8.704, 14.474], [0.44, 8.696, 21.669], [8.411, 1.7, 21.863], [1.692, 1.701, 23.256], [2.837, 6.951, 23.685], [0.372, 5.227, 19.473], [1.223, 0.019, 17.612], [5.059, 1.744, 16.385], [1.116, 0.255, 14.966], [9.609, 8.58, 18.125], [2.219, 9.908, 13.268], [1.436, 1.039, 12.39], [4.575, 8.425, 17.89], [4.354, 8.326, 15.844], [1.672, 3.688, 19.86], [1.032, 6.366, 16.364], [1.406, 5.548, 14.837], [5.259, 4.784, 16.421], [6.962, 5.049, 17.466], [6.801, 1.303, 17.451], [0.475, 1.137, 16.461], [9.432, 0.077, 16.282], [8.882, 3.359, 15.569], [3.221, 2.294, 12.897], [0.617, 8.944, 13.322], [10.183, 9.316, 14.894], [3.939, 3.34, 16.344], [1.946, 5.281, 17.879], [4.463, 1.79, 18.121], [7.826, 7.035, 15.758], [9.61, 2.059, 13.49]]}, "run_times": ["melt and quench of 2 cells with the learned potential PET-MAD, 64 runs (169 atoms): 2,321 to 8,262 s each on 4 vCPUs (AMD EPYC, Intel Xeon).", "r²SCAN relaxation, 128 runs (169 atoms): 108 to 1,834 s each on 16 vCPUs (AMD EPYC, Intel Xeon).", "HSE06 single point, 4 runs (169 atoms): 456 to 996 s each on 16 vCPUs (AMD EPYC, Intel Xeon)."]}